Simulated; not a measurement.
{"title": "HBr turning AsH₂ into AsH₃, on GaAs(110), with one OH on each top Ga and one H on each top As (after 1 HBr)", "sort": "an anion's removal by an acid", "process": "chemical etching, by neutral molecules or atoms in a vacuum, with no ions, light or solvent", "equation": "*Ga + *AsH₂ + HBr(g) → *Ga–Br + AsH₃(g)", "notation": "A star marks an atom that is bound to the rest of the solid, a dot a dangling bond, and (g) one molecule or atom in the gas. A cation is written with every halogen that touches it, shared ones included, and without its other anions, so that isn't its valence.", "surface": "GaAs(110), with one OH on each top Ga and one H on each top As. The surface had already been through *Ga + *AsH + HBr(g) → *Ga–Br + *AsH–H. Each earlier step gave the lowest such product that a search found, whatever its barrier.", "molecules": ["HBr, hydrogen bromide"], "series": [{"series": "A molecule parts over two of the surface's atoms (the etchant: HBr; the proton's relay: none; the earlier steps: 1 × HBr on one anion; the atoms to which its halves are drawn: a cation and AsH₂)", "what_changes": "the surface and its site", "here": "GaAs(110), with one OH on each top Ga and one H on each top As; Ga and AsH₂"}, {"series": "A molecule parts over two of the surface's atoms (the etchant: HX; the proton's relay: none; the surface: GaAs(110), with one OH on each top Ga and one H on each top As; the earlier steps: 1 × HX on one As; the atoms to which its halves are drawn: Ga and AsH₂)", "what_changes": "the halogen X", "here": "Br"}], "method": {"slab": "The slab was cut from the bulk crystal, with 5 atomic layers and the same ending on its back. That and the lowest 2 atomic layers are held. The best arrangements from annealing with the learned potential PET-MAD-S were at most 0.01 eV lower in DFT. For this record DFT relaxed all but the 42 held atoms of the slab's 98 (Ga₃₀As₃₀H₂₅O₁₂Br), in a periodic cell of 11.98 by 11.30 Å at 90° (1.35 nm²) that is 27.5 Å high.", "dft": "Plane-wave PAW DFT, with a cutoff of 540 eV (around which the plane waves fade out), a 2×2 mesh of k-points shifted from Γ by 0.5 and 0.5 of a step, Gaussian smearing of 0.01 eV and a dipole correction. Each gas is one molecule in a box, at the same cutoff. Structures were converged on r²SCAN+rVV10's own forces, to 0.03 eV/Å unless a doubt says otherwise, by our optimiser, in which a learned potential only chooses the next point. Each energy is then a single point with a search for lower electronic states, magnetic ones included. The values in HSE06-D3(BJ), rev-vdW-DF2, RPBE and ωB97M-V are such single points on r²SCAN+rVV10's structures, and not those methods' own minima or saddles. RPBE has no dispersion term, so can put a state that dispersion binds, as it does a large adsorbed molecule, far too high.", "search": "Paths were searched with the potential PET-MAD (PET-MAD-S 1.6, learned from r²SCAN without spin), with D3(BJ) added. From 2 choices of reacting atoms it relaxed 240 poses with the bonds half made, tried to climb from 11 of them to saddles, and drove the bonds from 78 other starts, and found 0 paths. A path, or another reaction altogether, may exist. Beside those counts, a second search from 24 new starts, with another learned potential, offered DFT no further path. DFT also relaxed another form of the surface before the step, which was built from another halogen's case.", "zero_point_terms": "They are harmonic, from the vibrations of 15 atoms at and around the reacting bonds, with all the others held."}, "known_errors": ["This sort of step hasn't been checked against measurements. Where 17 saddles from the same search were set against experiments, mostly for small molecules on silicon and metals, r²SCAN+rVV10's energy from the gas was off by 0.38 eV on average (70% of their mean size), and too low in 16.", "In a random 44 steps with a whole barrier, a harder search from another seed moved that by a mean 0.04 eV (3%), and lowered no highest saddle by over 0.05 eV, but in two it found only a barrier 0.3 or 0.5 eV (5 or 48%) higher. Of eight with a partial or stray path, it lowered one by 1.05 eV (75% of those barriers' mean). Of 11 with no barrier, it gave a saddle in one. ", "Energies are electronic ones, extrapolated to no smearing, with no zero-point, thermal or entropy terms and no spin–orbit coupling. They hold for this slab and coverage, and the slab's size wasn't varied for this case.", "A surface that earlier steps prepared may not be in its lowest form. "], "reacting_bonds": {"mechanism_searched": "The molecule's Br goes to Ga. Its H goes to AsH₂, which leaves as AsH₃.", "where_the_product's_search_began": "over two bonded atoms", "bonds_to_form": ["Ga51–Br99", "As55–H100"], "bonds_to_break": ["Br99–H100"], "bonds_free_to_break_or_stay": ["As55–Ga40", "As55–Ga51"]}, "outcome": "No path for this step was found, so the barrier is unknown. The search ended thus: “The search with the potential found no path.” The product is the lowest that a separate search with the potential found, relaxed by DFT. That was the first search's, and a lower one was then found.", "values": [{"quantity": "barrier", "definition": "No path was found.", "eV": null}, {"quantity": "reaction energy"}, {"quantity": "reaction energy to the lowest product found"}, {"quantity": "reaction energy, from a lower form of the surface"}], "states": {"about": "All of these are r²SCAN+rVV10's, unless a key names another method. An atom's number is its place in the cell, and a bonded neighbour is any atom within about 1.3 times the sum of the covalent radii, which at a saddle can be a mere contact. Stiff vibrations are the harmonic ones above 1300 cm⁻¹, of the atoms around the reacting bonds alone. A slab's gap and edges are those of the whole thin slab at its k-points, surface states and underside included, so they aren't the material's own. Those points omit Γ, so they can overstate even the slab's gap, and serve only to compare states. Where a molecule has no bound empty level, its LUMO is a state of its box. The dipole is the whole cell's, and is positive where its positive end is on top.", "in_order": [{"state": "the surface before the step", "is": "a minimum", "lengths_Å": {"As55–Ga40": 2.48, "As55–Ga51": 2.46}, "stiff_vibrations_per_cm": [2214, 2217, 2259, 3828], "bonded_neighbours_Å": {"Ga40": "As44 2.43, As34 2.43, As46 2.44, As55 2.48", "Ga51": "O65 1.81, As45 2.42, As55 2.46, As57 2.47", "As55": "H98 1.50, H73 1.50, Ga51 2.46, Ga40 2.48"}, "bader_charges_e": {"Ga40": 0.78, "Ga51": 1.16, "As55": 0.17}, "gap_eV": {"r²SCAN+rVV10": 2.53, "HSE06-D3(BJ)": 2.99}, "band_edges_from_the_vacuum_eV": {"r²SCAN+rVV10": {"highest_filled": -5.65, "lowest_empty": -3.12}, "HSE06-D3(BJ)": {"highest_filled": -5.9, "lowest_empty": -2.91}}, "dipole_e_Å": -0.05}, {"state": "the arriving gas", "is": "a molecule of HBr", "lengths_Å": {"Br99–H100": 1.42}, "stiff_vibrations_per_cm": [2637], "bonded_neighbours_Å": {"Br99": "H100 1.42", "H100": "Br99 1.42"}, "bader_charges_e": {"Br99": -0.13, "H100": 0.13}, "homo_lumo_gap_eV": {"r²SCAN+rVV10": 6.8, "HSE06-D3(BJ)": 7.31}}, {"state": "the surface after the step", "is": "a minimum", "lengths_Å": {"Ga51–Br99": 2.51}, "stiff_vibrations_per_cm": [2228, 3769], "bonded_neighbours_Å": {"Ga40": "As34 2.42, As46 2.42, As44 2.43, Br99 2.50", "Ga51": "O65 1.79, As45 2.43, As57 2.45, Br99 2.51", "Br99": "Ga40 2.50, Ga51 2.51"}, "bader_charges_e": {"Ga40": 0.87, "Ga51": 1.26, "Br99": -0.53}, "gap_eV": {"r²SCAN+rVV10": 2.55, "HSE06-D3(BJ)": 3.01}, "band_edges_from_the_vacuum_eV": {"r²SCAN+rVV10": {"highest_filled": -5.99, "lowest_empty": -3.44}, "HSE06-D3(BJ)": {"highest_filled": -6.26, "lowest_empty": -3.24}}, "dipole_e_Å": -0.32, "other_bonds_since_the_reactants": "Ga40–Br99 formed"}, {"state": "the leaving gas", "is": "a molecule of AsH₃", "lengths_Å": {"As55–H100": 1.52}, "stiff_vibrations_per_cm": [2191, 2204, 2204], "bonded_neighbours_Å": {"As55": "H98 1.52, H100 1.52, H73 1.52", "H100": "As55 1.52"}, "bader_charges_e": {"As55": 0.75, "H100": -0.25}, "homo_lumo_gap_eV": {"r²SCAN+rVV10": 6.79, "HSE06-D3(BJ)": 6.84}}]}, "structures": {"about": "Positions in Å of the reacting groups and the atoms that hold them, with the vacuum along +z. The minima and saddles are r²SCAN+rVV10's. The slab is periodic in its plane, so two bonded atoms may be printed a cell apart.", "the surface before the step": "As34 5.97 1.40 11.99; Ga40 5.98 2.88 13.91; As44 4.01 4.28 13.96; As45 7.94 -1.42 13.97; As46 7.99 4.26 13.98; Ga51 7.90 -0.13 16.02; As55 6.16 1.60 16.02; As57 9.90 1.31 15.91; O65 7.93 -1.30 17.41; H73 6.56 2.62 17.06; H98 4.84 1.14 16.56", "the surface after the step": "As34 5.97 1.38 11.97; Ga40 6.02 2.93 13.83; As44 4.02 4.30 13.97; As45 7.91 -1.41 13.97; As46 8.02 4.27 14.00; Ga51 7.86 -0.05 15.97; As57 9.91 1.30 15.96; O65 7.51 -0.98 17.46; Br99 5.98 1.61 15.95"}, "run_times": ["search for the lowest product with the learned potential PET-MAD and D3(BJ), 2 runs (98 to 100 atoms): 423 to 438 s each on 16 vCPUs (AMD EPYC).", "r²SCAN+rVV10 relaxation, with the learned potential PET-MAD choosing the steps, 8 runs (96 to 98 atoms): 68 to 217 s each on 16 vCPUs (AMD EPYC 9755, Intel Xeon, Intel Xeon 6975P-C).", "r²SCAN+rVV10 single point, with a search for lower electronic states, 8 runs (96 to 98 atoms): 215 to 592 s each on 16 vCPUs (AMD EPYC 9755, Intel Xeon, Intel Xeon 6975P-C, Intel Xeon Platinum 8488C).", "r²SCAN+rVV10 relaxation of a molecule in the DFT code, with the learned potential PET-MAD choosing the steps, 3 runs (2 to 4 atoms): 13 to 39 s each on 8 vCPUs (AMD EPYC, Intel Xeon).", "r²SCAN+rVV10 single point of a molecule in the DFT code, with a search for lower electronic states, 3 runs (2 to 4 atoms): 16 to 39 s each on 8 vCPUs (AMD EPYC, Intel Xeon).", "relaxations with the learned potential PET-MAD and D3(BJ) (98 atoms): 231 s on 8 vCPUs (Intel Xeon).", "search for the step's paths with the learned potential PET-MAD and D3(BJ), 2 runs (100 atoms): 6,830 to 9,508 s each on 16 vCPUs (AMD EPYC).", "starts for a second search with the learned potential PET-MAD and D3(BJ), 2 runs (100 atoms): 192 to 280 s each on 8 vCPUs (AMD EPYC, Intel Xeon).", "searches for saddles and their ends with a learned potential, and not DFT, 2 runs (100 atoms): 96 to 113 s each on one shared H100.", "rev-vdW-DF2 single point, with a search for lower electronic states, 4 runs (96 to 98 atoms): 86 to 199 s each on 16 vCPUs (AMD EPYC, AMD EPYC 9755, Intel Xeon).", "RPBE single point, with a search for lower electronic states, 4 runs (96 to 98 atoms): 105 to 298 s each on 16 vCPUs (AMD EPYC, AMD EPYC 9755, Intel Xeon).", "HSE06-D3(BJ) single point, with a search for lower electronic states, 4 runs (96 to 98 atoms): 27 to 37 s each on one H100.", "ωB97M-V single point, with a search for lower electronic states, 4 runs (96 to 98 atoms): 72 to 80 s each on one H100.", "rev-vdW-DF2 single point of a molecule in the DFT code, with a search for lower electronic states, 2 runs (2 to 4 atoms): 11 to 30 s each on 8 vCPUs (AMD EPYC, Intel Xeon).", "RPBE single point of a molecule in the DFT code, with a search for lower electronic states, 2 runs (2 to 4 atoms): 6 to 15 s each on 8 vCPUs (AMD EPYC, Intel Xeon).", "HSE06-D3(BJ) single point of a molecule in the DFT code, with a search for lower electronic states, 2 runs (2 to 4 atoms): 13 to 33 s each on 8 vCPUs (AMD EPYC, Intel Xeon).", "ωB97M-V single point of a molecule in the DFT code, with a search for lower electronic states, 2 runs (2 to 4 atoms): 33 to 116 s each on 8 vCPUs (AMD EPYC, Intel Xeon).", "r²SCAN+rVV10 force constants by finite differences in the DFT code, 2 runs (96 to 98 atoms): 1,451 to 2,767 s each on 16 vCPUs (AMD EPYC, Intel Xeon).", "r²SCAN+rVV10 force constants by finite differences in the DFT code, 2 runs (2 to 4 atoms): 20 to 115 s each on 8 vCPUs (AMD EPYC, Intel Xeon)."]}